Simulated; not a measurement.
{"formula": "Sr3Fe2O6", "space_group": "I4/mmm", "property": "Raman spectrum", "method": {"name": "harmonic modes at Γ, from force constants by displacements in r²SCAN+U, and Raman tensors by perturbation theory in PBEsol, with Placzek's formula for a powder's areas at 532 nm and 300 K, off resonance", "program": "The DFT code, with our own scripts for the modes, their symmetries and their areas", "known_error": "In our tests on 11 magnets with a gap, ten of them with a U, half of 62 measured Raman lines were met within 1.2%, and nine in ten within 3.8%."}, "notes": ["Strongest means of largest area. Widths aren't calculated, and a narrow line may stand taller.", "At third order the DFT code takes a magnet only in a GGA without a U, whose gap is usually far too narrow, and the response may then be several times too large. So the lines' areas, the permittivity and any longitudinal frequency are unsettled, and nothing that rests on them counts as a value.", "Only a few kinds of bond are examined in naming a mode's motion, so it may also stretch others.", "The magnetic order has less symmetry than the atoms, and the modes are averaged over its domains, so any splitting that it causes is left out.", "Scattering by magnons is left out.", "The remaining notes are on the crystal's structure and ground state.", "In our tests on oxides, the gap in r²SCAN with a U missed measured ones by 0.5 eV on average, and was about as often too wide as too narrow.", "r²SCAN+U can choose the wrong magnetic order, or give one to a crystal that really has none."], "caution": "Some of these results are doubtful; see the notes after them.", "structure": {"cell": {"a": 3.899, "c": 20.017}, "sites": [["Sr", "2a", 0, 0, 0], ["Sr", "4e", 0, 0, 0.1805], ["Fe", "4e", 0, 0, 0.3977], ["O", "4e", 0, 0, 0.3033], ["O", "8g", 0, 0.5, 0.0843]], "relaxed_in": "r²SCAN+U (U = 2.5 eV on Fe)", "starting_structure": "a calculated one from the Materials Project"}, "values": {"lines_allowed_by_symmetry": 10, "strongest_line_cm-1": null, "strongest_line_percent_of_area": null, "strongest_line_efficiency_1e-9_per_cm_per_sr": null, "total_efficiency_1e-9_per_cm_per_sr": null, "lines": [{"frequency_cm-1": 85, "symmetry": "Eg", "area_percent_of_strongest": null, "kinetic_energy_and_motion": "Sr 70%, Fe 21%"}, {"frequency_cm-1": 154, "symmetry": "Eg", "area_percent_of_strongest": null, "kinetic_energy_and_motion": "O 40%, Fe 34%, Sr 26%"}, {"frequency_cm-1": 177, "symmetry": "A1g", "area_percent_of_strongest": null, "kinetic_energy_and_motion": "Sr 72%, Fe 17%"}, {"frequency_cm-1": 192, "symmetry": "A1g", "area_percent_of_strongest": null, "kinetic_energy_and_motion": "Fe 58%, Sr 27%"}, {"frequency_cm-1": 249, "symmetry": "Eg", "area_percent_of_strongest": null, "kinetic_energy_and_motion": "O 81%, Fe 15%"}, {"frequency_cm-1": 269, "symmetry": "B1g", "area_percent_of_strongest": null, "kinetic_energy_and_motion": "O 100%"}, {"frequency_cm-1": 310, "symmetry": "Eg", "area_percent_of_strongest": null, "kinetic_energy_and_motion": "O 74%, Fe 26%"}, {"frequency_cm-1": 437, "symmetry": "A1g", "area_percent_of_strongest": null, "kinetic_energy_and_motion": "O 89%"}, {"frequency_cm-1": 535, "symmetry": "Eg", "area_percent_of_strongest": null, "kinetic_energy_and_motion": "O 96%; stretches Fe–O"}, {"frequency_cm-1": 648, "symmetry": "A1g", "area_percent_of_strongest": null, "kinetic_energy_and_motion": "O 85%; stretches Fe–O"}], "optical_modes_by_where_symmetry_allows_them": {"Raman": "4A1g + B1g + 5Eg", "infrared": "4A2u + 5Eu", "neither Raman nor infrared": "B2u"}, "mean_electronic_permittivity_in_PBEsol": null}, "ground_state": {"method": "r²SCAN+U", "program": "dft", "energy_above_hull_meV_per_atom": 0, "magnetic_order": "antiferromagnetic"}, "notes_on_the_results": {"notes": ["By the unsettled areas, the line of largest area, at 192 cm⁻¹ and of symmetry A1g, has an efficiency of 7989 × 10⁻⁹ per cm and steradian, and 51% of the area of all the lines. Together, they have 15567 × 10⁻⁹ per cm and steradian.", "In the vibration at 192 cm⁻¹, with the largest move of an atom taken as 0.1 Å, the first-order changes of length include −0.01 to +0.04 Å for Fe–O (1.89 to 1.98 Å long, and changing most at 1.89) and −0.03 to +0.07 Å for Sr–O (2.46 to 2.78 Å long, and changing most at 2.74).", "For the three strongest lines by the unsettled areas, the sites with at least 15% of the kinetic energy are: Fe (58%) and Sr2 (27%) in the A1g line at 192 cm⁻¹; O1 (84%) in the A1g line at 648 cm⁻¹; O2 (83%) in the A1g line at 437 cm⁻¹. An element's sites are numbered in the structure's order.", "With a least direct gap of only 1.09 eV in PBEsol, the Raman strengths are rough, and in our test a gap of 1.2 eV gave ZnO the wrong strongest line. They grow fast as a gap narrows, so any error in the gap shows in them, and a laser of 2.33 eV that is near the real gap, or above it, gives other strengths, by resonance.", "A separate calculation of its harmonic spectrum, by frozen waves, found no imaginary mode at its own wavevectors.", "The remaining notes are on the crystal's structure and ground state.", "Learned potentials relaxed some other structures of this formula and put them higher, and DFT didn't calculate them, so one may still be lower."]}, "run_times": {"this_property": ["r²SCAN+U finite-difference Γ-point phonons with their ground state (22 atoms, 75 k-points, spin-polarised): 4.1 min on 16 vCPUs (AMD EPYC).", "PBEsol single point, 2 runs (22 atoms, 32 k-points, spin-polarised): 9 to 12 s each on 4 vCPUs (AMD EPYC).", "PBEsol single point (22 atoms, 128 k-points, spin-polarised): 11 s on 16 vCPUs (AMD EPYC).", "PBEsol DFPT Raman tensors and χ⁽²⁾ with their ground state (22 atoms, 4×4×4 k-mesh, 256-point k-mesh for the field's response in a reduced basis, spin-polarised): 66 min on 16 vCPUs (AMD EPYC).", "PBEsol single point with band energies, 2 runs (22 atoms, 128 k-points, spin-polarised): 20 s (bands at 56 k-points) and 20 s (bands at 49 k-points) on 16 vCPUs (AMD EPYC).", "Together these used 19 vCPU-hours."]}}